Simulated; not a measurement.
{"formula": "SrPt3In2", "space_group": "P6/mmm", "property": "electric field gradients and quadrupole couplings", "method": {"name": "r²SCAN", "program": "dft", "known_error": "These runs use's own PAW data, which differ from the ground state's."}, "notes": ["The gradients are for atoms at rest. Vzz is the tensor's principal value of largest size. A coupling is the size of eQVzz/h, for the isotope's tabulated quadrupole moment Q (Stone, IAEA, INDC(NDS)-0833, 2021).", "Spin–orbit coupling is left out, which can move the gradients at and beside Pt and In. In our tests it moved some heavy elements' by next to nothing, and Bi's in Bi₂Se₃ by over half.", "We haven't compared a gradient at Pt with measurement, so the known error doesn't cover it."], "caution": "Some of these results are doubtful; see the notes after them.", "values": {"sites": {"Sr": {"Vzz_1e21_V_per_m2": 1.14, "asymmetry": 0.0, "isotope": "87Sr", "quadrupole_coupling_size_MHz": 8.43, "highest_NQR_line_MHz": 1.41}, "Pt": {"Vzz_1e21_V_per_m2": -10.7, "asymmetry": 0.09, "Vzz_axis": "at right angles to c"}, "In": {"Vzz_1e21_V_per_m2": -13.5, "asymmetry": 0.0, "isotope": "115In", "quadrupole_coupling_size_MHz": 252, "highest_NQR_line_MHz": 42.0}}}, "structure": {"cell": {"a": 5.823, "c": 4.278}, "sites": [["Sr", "1a", 0, 0, 0], ["Pt", "3g", 0.5, 0, 0.5], ["In", "2c", "1/3", "2/3", 0]], "relaxed_in": "r²SCAN", "starting_structure": "a calculated one from the Alexandria database"}, "ground_state": {"method": "r²SCAN", "program": "dft", "energy_above_hull_meV_per_atom": 24, "magnetic_order": "none"}, "notes_on_the_results": {"notes": ["At Pt, a coarser mesh of k-points changes the gradient by 6%.", "Among the atoms of Pt, Vzz lies along 3 different directions.", "By Löwdin's projections in the DFT code, Pt's d orbitals hold 9.11 electrons, and dxy + dx²−y² − (dxz + dyz)/2 − dz² is +0.13, with z along the axis of Vzz. These counts move charge from anions to cations, so they compare only between sites with like neighbours, and to about 0.03 electron. A positive imbalance makes Vzz more positive, but uneven p orbitals, which aren't counted, often outweigh it.", "The gradient at Pt is what is left of large parts that cancel.", "At Sr and In, a coarser mesh of k-points may change the gradient by up to a quarter, or by 0.04 × 10²¹ V/m² where it is small."]}, "run_times": {"this_property": ["r²SCAN single point with electric field gradients (6 atoms, 3,724 k-points): 87 s on 4 vCPUs (Intel Xeon).", "r²SCAN single point with electric field gradients on a coarser k-mesh as a check (6 atoms, 1,815 k-points): 14 s on 4 vCPUs (Intel Xeon).", "r²SCAN single point (6 atoms, 972 k-points): 15 s on 4 vCPUs (AMD EPYC).", "Together these used 7.7 vCPU-minutes."]}}